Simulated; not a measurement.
{"formula": "CdAlSbTe", "space_group": "R3m", "property": "self-trapping of a carrier as a small polaron", "of": {"carrier": "hole"}, "method": {"name": "r²SCAN+rVV10 supercell at one k-point, searched from several distortions in PBEsol, with the carrier's self-interaction avoided by taking its energy from an orbital of the distorted, neutral cell and its forces from a run with a twentieth of it", "program": "VASP 6.6.1, with our DFT code for the permittivities", "known_error": "In 34 cases in oxides and halides, of which only three were free holes, it agreed with measurement on whether a carrier traps itself."}, "notes": ["A starting distortion around a single atom was calculated for Te and Sb, and for no other element.", "The values leave out spin–orbit coupling.", "The remaining notes are on the crystal's structure and ground state.", "The gap in r²SCAN+rVV10 is typically 20 to 30% too narrow, by our tests.", "With spin–orbit coupling a gap in r²SCAN+rVV10 is usually too narrow, so it needn't be nearer the real one than the gap without."], "values": {"trapping_energy_eV": 0.0}, "structure": {"cell": {"a": 4.44, "c": 22.177}, "sites": [["Cd", "3a", 0, 0, 0], ["Al", "3a", 0, 0, 0.4946], ["Sb", "3a", 0, 0, 0.1249], ["Te", "3a", 0, 0, 0.614]], "relaxed_in": "r²SCAN+rVV10", "starting_structure": "a calculated one from the Materials Project"}, "ground_state": {"method": "r²SCAN+rVV10", "program": "our DFT code", "energy_above_hull_meV_per_atom": 15, "magnetic_order": "none"}, "notes_on_the_results": {"notes": ["The supercell has 48 atoms, and its images lie 11.8 Å apart. In that cell, at one mean-value k-point, away from Γ, VASP relaxed three starting distortions with PBEsol, in which none bound the hole, and then the likeliest of them with r²SCAN+rVV10. In r²SCAN+rVV10, at that k-point, the undistorted cell's highest filled orbital is 45% on Te, 38% on Sb and 12% on Cd, counting only what lies within spheres about the atoms.", "No self-trapped hole was found. From the likeliest starting structure it spread too far to count as localised in both functionals, even when the forces that it exerts on the atoms were artificially increased. So the trapping energy is given as 0. A large polaron, wider than the cell, isn't ruled out."]}, "run_times": {"this_property": ["Our DFT code, r²SCAN single point, 2 runs (4 atoms): 2 s (75 k-points) and 7 s (338 k-points) on 4 vCPUs.", "Our DFT code, r²SCAN single point with band energies, 2 runs (4 atoms, 75 k-points): 3 s (bands at 3 k-points) and 6 s (bands at 68 k-points) on 4 vCPUs (AMD EPYC).", "Our DFT code, r²SCAN DFPT Γ-point phonons, permittivity and Born charges with their ground state (4 atoms, 108 k-points, 432-point k-mesh for the density and further k-points of its own for the field's response): 3.5 min on 4 vCPUs (Intel Xeon)."]}}